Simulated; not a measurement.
{"formula": "Sc3CuO", "space_group": "Cmcm", "property": "surface energy and work function", "of": {"face": "(0 0 1)", "termination": "half a plane of O, with Sc at 0.52 Å beneath it as cut"}, "method": {"name": "r²SCAN on a slab", "program": "dft", "known_error": "In our r²SCAN tests, work functions were 0.2 eV too low on average and up to 0.7 (37 faces of 16 crystals), and five elements' mean surface energies within 21% of measurement; compounds' are untested."}, "notes": ["The slab was started in the crystal's magnetic order, and no other was tried at the face.", "The surface stress is rough: in our test on one face of a metal, it went from 0.8 to 1.9 N/m with the mesh and the thickness.", "The cut leaves half of one plane on each side, and a face that ends in a whole plane can have very different values.", "The cut breaks 37.8 Sc–Sc (3.08 to 3.36 Å), 16.2 Sc–O (2.25 to 2.26 Å) and 10.8 Sc–Cu (3.00 Å) bonds per nm², for the two new faces together.", "The slab is bare and stoichiometric. A learned potential (PET-OMat) chose its cut and starting positions, from which r²SCAN relaxed it. A reconstruction may have been missed, and no other thickness was tried.", "The remaining notes are on the crystal's structure and ground state.", "r²SCAN binds monovalent Cu in oxides too weakly against divalent Cu and the metal, by about 0.1 eV for each Cu atom in our test against measurement. So it makes Cu₂O unstable against CuO and Cu, though the real one is stable."], "caution": "The crystal's structure or ground state is in some doubt; see the notes after the results.", "structure": {"cell": {"a": 3.29, "b": 11.266, "c": 8.659}, "sites": [["Sc", "4c", 0, 0.0579, 0.25], ["Sc", "8f", 0, 0.3713, 0.06], ["Cu", "4c", 0, 0.7477, 0.25], ["O", "4a", 0, 0, 0]], "relaxed_in": "r²SCAN", "starting_structure": "a calculated one from the Alexandria database", "slab": {"atoms": 40, "thickness_A": 17.3, "surface_cell": {"a": 5.87, "b": 6.58, "gamma": 106.3}}}, "values": {"surface_energy_J_per_m2": 1.55, "work_function_eV": 3.22, "tensile_surface_stress_averaged_over_directions_N_per_m": -0.7, "outer_atoms_move_out_from_slab_middle_A": {"O": -0.22}}, "ground_state": {"method": "r²SCAN", "program": "dft", "energy_above_hull_meV_per_atom": 60, "magnetic_order": "none"}, "notes_on_the_results": {"notes": ["Another cut of this face gives 1.56 J/m², as the mean of its two sides.", "The remaining notes are on the crystal's structure and ground state.", "The crystal lies 60 meV per atom above another structure of this formula, one from our own calculations in space group R-3c."]}, "run_times": {"this_property": ["The learned potential PET-OMat, first guess at the structure, which DFT may not use (10 atoms): 10 s on 4 vCPUs (AMD EPYC).", "The learned potential PET-OMat, screening and relaxations of candidate slabs, 3 runs (at most 96 atoms): from 32 s (1 face) to 3.1 min (13 faces) on 16 vCPUs (AMD EPYC), summing to 4.4 min.", "r²SCAN relaxation in a fixed cell, 5 runs (spin-polarised, cell with vacuum): from 97 s (20 atoms, 55 k-points, 5 steps) to 4.8 min (50 atoms, 25 k-points, 5 steps) on 16 vCPUs (AMD EPYC), summing to 20 min.", "r²SCAN single point, 10 runs (spin-polarised): from 81 s (10 atoms, 1,428 k-points) to 7.2 min (20 atoms, 170 k-points, cell with vacuum) on 16 vCPUs (AMD EPYC), summing to 35 min.", "Together these used 16 vCPU-hours.", "These runs were for 5 cuts of its faces together."]}}